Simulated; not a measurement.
{"formula": "YAl7N8", "space_group": "Cm", "property": "band gap's change with temperature", "method": {"name": "the non-adiabatic theory of Allen, Heine and Cardona, with r²SCAN's electrons and harmonic phonons from displaced atoms in a supercell, and a learned potential's thermal expansion", "program": "VASP 6.6.1, with our DFT code for the Born charges, the electronic permittivity and the expansion's effect on the gap; UPET 0.3.1 for the learned potentials; phonopy 4.13.0 to test the phonons; and our own scripts for the force constants, the longest polar waves, Fröhlich's estimate and the expansion", "known_error": "In our tests on tetrahedral group IV, III–V and II–VI semiconductors, 12 slopes near 300 K were typically 12% off measurement, mostly too gentle, and 15 zero-point shifts 40% off (most against the values in Miglio et al., arXiv:2011.12765), mostly too large in size, but other crystals may err far more: in LiH the method missed nearly all of the gap's measured fall from 0 to 300 K."}, "notes": ["Each shift, and each change of the cell, is from the static crystal, whose atoms are at rest. A band edge's shift is positive upward in energy. The edges' wave vectors are the ground state's, and a real or warm crystal may order its valleys otherwise. Excitons, spin–orbit coupling and the phonons' anharmonicity are left out.", "The thermal expansion is by the quasi-harmonic approximation to first order, in the learned potential PET-OMAD, on a structure that the potential relaxed and DFT didn't. Its strains are put on the cell that is given, and DFT gives their effect on the gap.", "Such potentials' expansions are typically 10 to 20% off measurement, and sometimes far more, and they often err on which axis expands more.", "The phonons were calculated in one supercell, of 64 atoms and with one wave vector for its electrons, and interpolated to a mesh of 12×12×12, with a correction for longer polar waves.", "A broadening of the levels by 20 meV leaves the polar phonons' part of the slope unsure by about 20%, and usually too steep.", "The interpolation has the atoms' dipoles but not their quadrupoles, which overstates the piezoelectric coupling to sound, and can steepen the gap's fall by a few hundredths of a meV/K.", "Fröhlich's binding, αħω, is what the field of the polar phonons alone would give a carrier at its band edge, and is only for comparison. Its mass is the square of the mean of √m over directions and over the edge's bands, a polar phonon's energy from the edge.", "The gap at 300 K is the ground state's gap plus the shift, so it has that gap's error.", "The remaining notes are on the crystal's structure and ground state.", "The gap in r²SCAN is typically 20 to 30% too narrow, by our tests."], "values": {"slope_at_300_K_meV_per_K": -0.76, "zero_point_shift_meV": -509, "shift_at_300_K_meV": -632, "change_from_0_to_300_K_meV": -123, "band_gap_at_300_K_in_r²SCAN_eV": 3.15, "by_vibrations_at_a_fixed_lattice": {"slope_at_300_K_meV_per_K": -0.7, "zero_point_shift_meV": -459, "shift_at_300_K_meV": -574}, "by_thermal_expansion": {"slope_at_300_K_meV_per_K": -0.07, "zero_point_shift_meV": -51, "shift_at_300_K_meV": -58}, "valence_edge_at_a_fixed_lattice": {"slope_at_300_K_meV_per_K": 0.44, "zero_point_shift_meV": 303, "shift_at_300_K_meV": 381}, "conduction_edge_at_a_fixed_lattice": {"slope_at_300_K_meV_per_K": -0.25, "zero_point_shift_meV": -156, "shift_at_300_K_meV": -193}, "frohlich_coupling": {"hole": 3.1, "electron": 0.69}, "frohlich_binding_meV": {"hole": 311, "electron": 71}, "frohlich_mass_m_e": {"hole": 5.9, "electron": 0.3}, "mean_electronic_permittivity": 4.6, "mean_static_permittivity": 9.3, "mean_polar_phonon_meV": 102, "mean_phonon_meV": 61, "rms_displacement_along_one_axis_pm": {"N": {"0 K": 4.9, "300 K": 6.3}, "Al": {"0 K": 4.3, "300 K": 5.9}, "Y": {"0 K": 3.4, "300 K": 6.3}}, "volume_change_in_a_learned_potential_percent": {"0 K": 0.83, "300 K": 0.95}, "axes_change_at_300_K_in_a_learned_potential_percent": {"a": 0.36, "b": 0.34, "c": 0.33}}, "structure": {"cell": {"a": 10.182, "b": 6.377, "c": 7.505, "beta": 132.21}, "sites": [["Y", "2a", 0, 0, 0], ["Al", "2a", 0.0957, 0, 0.6747], ["Al", "2a", 0.5066, 0, 0.017], ["Al", "2a", 0.5782, 0, 0.6701], ["Al", "4b", 0.2526, 0.2555, 0.5069], ["Al", "4b", 0.3453, 0.2474, 0.1841], ["N", "2a", 0.219, 0, 0.0078], ["N", "2a", 0.285, 0, 0.6752], ["N", "2a", 0.7011, 0, 0.0124], ["N", "2a", 0.7467, 0, 0.6391], ["N", "4b", 0.0348, 0.2706, 0.1953], ["N", "4b", 0.4445, 0.2547, 0.5126]], "relaxed_in": "r²SCAN", "starting_structure": "an ordered model of a disordered alloy, made by putting other elements into a structure from the Materials Project or the Crystallography Open Database and relaxing it with the learned potential PET-OMat"}, "ground_state": {"method": "r²SCAN", "program": "our DFT code", "energy_above_hull_meV_per_atom": 152, "band_gap_eV": 3.78, "magnetic_order": "none"}, "notes_on_the_results": {"notes": ["A second learned potential, PET-MAD, gives its own expansion, likewise of a structure that it relaxed, which moves the gap by −50 meV at 0 K and −57 meV at 300 K, with a slope of −0.066 meV/K.", "Halving that mesh moves the shifts at 0 and 300 K by 11 and 5 meV, and the slope by 0.04 meV/K.", "In VASP's runs for the vibrations, the gap between the wave vectors of the ground state's edges is 3.80 eV before any shift."]}, "run_times": {"this_property": ["Our DFT code, r²SCAN single point (16 atoms, 45 k-points): 8 s on 4 vCPUs (AMD EPYC).", "Our DFT code, r²SCAN single point, 7 runs (16 atoms, 6×6×6 k-mesh): 7 to 8 s each on 16 vCPUs (AMD EPYC), summing to 54 s.", "Our DFT code, r²SCAN DFPT permittivity and Born charges with their ground state (16 atoms, 45 k-points, 45-point k-mesh for the density and further k-points of its own for the field's response): 12 s on 16 vCPUs (AMD EPYC).", "The learned potential PET-OMAD, relaxation, and quasi-harmonic phonons in supercells (16-atom unit cell): 2.5 min on 16 vCPUs (AMD EPYC).", "Our DFT code, r²SCAN single point with band energies, 7 runs (16 atoms, 45 k-points): from 10 s to 14 s (both of those: bands at 46 k-points) on 4 vCPUs (AMD EPYC), summing to 88 s.", "The learned potential PET-MAD, relaxation, and quasi-harmonic phonons in supercells (16-atom unit cell): 2.5 min on 16 vCPUs (AMD EPYC)."]}}